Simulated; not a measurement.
{"material": "Zn0.67Mg0.33O with Se on 8.33% of the anion sites, stress-free", "series": ["Zn0.67Mg0.33O with n Se on anion sites, in a cell of 48 formula units, stress-free: the number n changes"], "method": "Plane-wave PAW DFT in our DFT code, with static nuclei, in a neutral periodic cell of 48 formula units, Zn32Mg16O44Se4. Structures were searched with the learned potential PET-MAD, which also proposed the steps, and relaxed on r²SCAN+rVV10's forces at the k-point (¼, ¼, ¼). Values in r²SCAN, PBEsol and LDA are each relaxed again in that functional, on its own lattice, and HSE06's are single points on the r²SCAN+rVV10 structures. Energies, gaps and charges are taken on four k-points that include Γ, after a search for lower electronic states, which also tries spin in the main method, and in the others if the gap is narrow. A gap is between the last filled and the first empty level there, a defect's included. The smooth cutoff is centred at 570 eV, or 510 eV in HSE06. The cell's size and c/a are free, and it keeps its hexagonal or cubic shape. The cations are in one fixed quasi-random arrangement. Coordinations are Hoppe's effective ones, with their weighted bond lengths. PET-MAD tried each compensating vacancy or guest anion on each site in turn, separately in each stress-free phase. The layered structure is the wurtzite's own cell, relaxed with each column's mean buckling held at zero, so it needn't be a minimum. Rock salt and zinc blende have a quasi-random arrangement of their own. Two cells' levels are lined up by the mean electrostatic potential at their O atoms. There is no vibrational, surface or interface energy.", "known_errors": ["The checks against measurements give mean differences, for r²SCAN+rVV10 unless another method is named. Our marks were set beforehand. A value's is in brackets, and changes between compositions or stresses have to be within 50% of their size, with 80% going the right way.", "The lattice constant a, against AlScN and GaScN films: 0.8% off on 13 values (mark 1%); the changes are 31% off; 9 of 9 go the right way. This met our marks.", "The ratio c/a, against AlScN, AlBN, GaScN and ZnMgO films: 0.9% off on 20 values (mark 1.5%); the changes are 33% off; 12 of 12 go the right way. This met our marks.", "The HSE06 gap, against AlScN, AlBN, AlYN and ZnMgO films: 12% off on 13 values (mark 10%); the changes are 39% off; 7 of 8 go the right way. This missed our marks.", "The dopant's share past which rock salt is lower than wurtzite, against where it first appears in films: 33% off on 4 values (mark 25%). This missed our marks. It's 49% against 35 to 40% in AlScN, 37% against 58% in ZnMgO, and 19% against 30% in AlCrN.", "Other dopants weren't checked, nor the effects of vacancies or strain.", "VASP's r²SCAN+rVV10 differs by 1% on 7 energies (of 339 meV per formula unit on average).", "In undoped crystals, on 33 energies (of 350 meV per formula unit on average), the differences from the RPA are 3% for r²SCAN+rVV10, 5% for r²SCAN, 9% for PBEsol, 6% for LDA and 4% for HSE06.", "A doped cell's stress-free phases are searched twice, the second time harder. So a lower form may remain.", "Another quasi-random arrangement of the dopants changed 36 energies between phases by 5% on average, and 27 meV per formula unit at most."], "energy_over_the_wurtzite_phase_meV_per_formula_unit": {"layered hexagonal (held flat)": {"r²SCAN+rVV10": 107.3, "r²SCAN": 114.6, "PBEsol": 110.9, "LDA": 111.0, "HSE06": 125.8, "methods_agree_on_the_sign": "yes"}, "rock salt": {"r²SCAN+rVV10": 139.6, "r²SCAN": 181.4, "PBEsol": 169.6, "LDA": 157.1, "HSE06": 224.0, "methods_agree_on_the_sign": "yes"}, "zinc blende": {"r²SCAN+rVV10": 26.4, "r²SCAN": 26.7, "PBEsol": 23.0, "LDA": 21.9, "HSE06": 30.4, "methods_agree_on_the_sign": "yes"}}, "lowest_of_these": {"r²SCAN+rVV10": "wurtzite", "r²SCAN": "wurtzite", "PBEsol": "wurtzite", "LDA": "wurtzite", "HSE06": "wurtzite"}, "changes": {"from": "ZnO with Mg on 33.3% of the cation sites, stress-free", "the layered hexagonal (held flat) phase's energy over the wurtzite phase's, in meV per formula unit": {"r²SCAN+rVV10": 65.1, "r²SCAN": 60.9, "PBEsol": 55.6, "LDA": 61.1, "HSE06": 58.4, "methods_agree_on_the_sign": "yes"}, "the rock salt phase's energy over the wurtzite phase's, in meV per formula unit": {"r²SCAN+rVV10": 124.1, "r²SCAN": 116.4, "PBEsol": 96.7, "LDA": 106.3, "HSE06": 107.4, "methods_agree_on_the_sign": "yes"}, "the zinc blende phase's energy over the wurtzite phase's, in meV per formula unit": {"r²SCAN+rVV10": -2.0, "r²SCAN": -2.1, "PBEsol": -1.6, "LDA": -1.9, "HSE06": -3.2, "methods_agree_on_the_sign": "too close to tell"}, "the wurtzite phase's gap, in eV": {"r²SCAN+rVV10": -0.23, "r²SCAN": -0.24, "PBEsol": -0.24, "LDA": -0.27, "HSE06": -0.55, "methods_agree_on_the_sign": "yes"}, "the wurtzite phase's last filled and first empty levels, in eV": {"HSE06": [0.59, 0.04]}}, "phases": {"wurtzite": {"search": "PET-MAD relaxed 251 starts, of which 251 kept this phase, and r²SCAN+rVV10 refined 18.", "r²SCAN+rVV10": {"a_A": 3.296, "c_A": 5.266, "c_over_a": 1.598, "mean_u": 0.3822, "least_and_most_buckling_of_a_column_A": [0.2, 0.69], "volume_per_cation_site_A3": 24.77, "by_element": {"Zn": {"coordination": 3.7, "bond_A": 1.99, "bader_charge_e": 1.22}, "Mg": {"coordination": 4.0, "bond_A": 1.976, "bader_charge_e": 1.74}, "Se": {"coordination": 4.2, "bond_A": 2.379, "bader_charge_e": -0.91}, "O": {"coordination": 4.0, "bond_A": 1.979, "bader_charge_e": -1.44}}}, "r²SCAN": {"a_A": 3.305, "c_A": 5.282}, "PBEsol": {"a_A": 3.302, "c_A": 5.281}, "LDA": {"a_A": 3.261, "c_A": 5.22}, "gap_eV": {"r²SCAN+rVV10": 1.8, "r²SCAN": 1.83, "PBEsol": 1.24, "LDA": 1.32, "HSE06": 2.79}, "lowest_sites_found": [{"what": "Se", "bonded_sites": ["Zn", "Zn", "Zn", "Zn"]}, {"what": "Se", "bonded_sites": ["Zn", "Zn", "Zn", "Zn"]}, {"what": "Se", "bonded_sites": ["Zn", "Zn", "Zn", "Zn"]}, {"what": "Se", "bonded_sites": ["Zn", "Zn", "Zn", "Zn"]}]}, "layered hexagonal (held flat)": {"r²SCAN+rVV10": {"a_A": 3.512, "c_A": 4.488, "c_over_a": 1.278, "mean_u": 0.5, "least_and_most_buckling_of_a_column_A": [0.0, 0.0], "volume_per_cation_site_A3": 23.96, "by_element": {"Zn": {"coordination": 3.8, "bond_A": 2.022, "bader_charge_e": 1.24}, "Mg": {"coordination": 4.6, "bond_A": 2.039, "bader_charge_e": 1.74}, "Se": {"coordination": 4.9, "bond_A": 2.394, "bader_charge_e": -0.91}, "O": {"coordination": 4.2, "bond_A": 2.023, "bader_charge_e": -1.45}}}, "r²SCAN": {"a_A": 3.519, "c_A": 4.513}, "PBEsol": {"a_A": 3.514, "c_A": 4.52}, "LDA": {"a_A": 3.476, "c_A": 4.449}, "gap_eV": {"r²SCAN+rVV10": 1.71, "r²SCAN": 1.76, "PBEsol": 1.18, "LDA": 1.25, "HSE06": 2.72}, "last_filled_and_first_empty_levels'_shifts_from_the_wurtzite_phase_eV": {"HSE06": [0.15, 0.07]}}, "rock salt": {"search": "PET-MAD relaxed 251 starts, of which 250 kept this phase, and r²SCAN+rVV10 refined 18.", "r²SCAN+rVV10": {"a_A": 4.367, "volume_per_cation_site_A3": 20.82, "by_element": {"Zn": {"coordination": 4.9, "bond_A": 2.115, "bader_charge_e": 1.26}, "Mg": {"coordination": 5.6, "bond_A": 2.115, "bader_charge_e": 1.75}, "O": {"coordination": 5.4, "bond_A": 2.108, "bader_charge_e": -1.47}, "Se": {"coordination": 5.8, "bond_A": 2.454, "bader_charge_e": -0.93}}}, "r²SCAN": {"a_A": 4.385}, "PBEsol": {"a_A": 4.381}, "LDA": {"a_A": 4.326}, "gap_eV": {"r²SCAN+rVV10": 1.78, "r²SCAN": 1.77, "PBEsol": 1.1, "LDA": 1.25, "HSE06": 2.55}, "last_filled_and_first_empty_levels'_shifts_from_the_wurtzite_phase_eV": {"HSE06": [0.59, 0.35]}, "lowest_sites_found": [{"what": "Se", "bonded_sites": ["Mg", "Zn", "Zn", "Zn", "Zn", "Zn"]}, {"what": "Se", "bonded_sites": ["Mg", "Zn", "Zn", "Zn", "Zn", "Zn"]}, {"what": "Se", "bonded_sites": ["Zn", "Zn", "Zn", "Zn", "Zn", "Zn"]}, {"what": "Se", "bonded_sites": ["Zn", "Zn", "Zn", "Zn", "Zn", "Zn"]}]}, "zinc blende": {"search": "PET-MAD relaxed 251 starts, of which 251 kept this phase, and r²SCAN+rVV10 refined 18.", "r²SCAN+rVV10": {"a_A": 4.627, "volume_per_cation_site_A3": 24.76, "by_element": {"Zn": {"coordination": 3.7, "bond_A": 1.991, "bader_charge_e": 1.21}, "Mg": {"coordination": 4.0, "bond_A": 1.975, "bader_charge_e": 1.73}, "O": {"coordination": 4.0, "bond_A": 1.978, "bader_charge_e": -1.43}, "Se": {"coordination": 4.0, "bond_A": 2.361, "bader_charge_e": -0.89}}}, "r²SCAN": {"a_A": 4.64}, "PBEsol": {"a_A": 4.637}, "LDA": {"a_A": 4.581}, "gap_eV": {"r²SCAN+rVV10": 1.15, "r²SCAN": 1.19, "PBEsol": 0.63, "LDA": 0.68, "HSE06": 1.97}, "last_filled_and_first_empty_levels'_shifts_from_the_wurtzite_phase_eV": {"HSE06": [0.68, -0.14]}, "lowest_sites_found": [{"what": "Se", "bonded_sites": ["Zn", "Zn", "Zn", "Zn"]}, {"what": "Se", "bonded_sites": ["Zn", "Zn", "Zn", "Zn"]}, {"what": "Se", "bonded_sites": ["Zn", "Zn", "Zn", "Zn"]}, {"what": "Se", "bonded_sites": ["Zn", "Zn", "Zn", "Zn"]}]}}, "r²SCAN+rVV10_structure_of_the_wurtzite_phase": {"cell_A": [[9.887, 0.0, 0.0], [0.0, 11.416, 0.0], [0.0, 0.0, 10.532]], "fractional_positions": {"Zn": "0.0001 0.0009 0.9549; 0.1720 0.2467 0.0058; 0.9985 0.1989 0.2533; 0.9983 0.0023 0.4520; 0.1701 0.2588 0.5012; 0.0042 0.2047 0.7532; 0.1985 0.4101 0.7697; 0.9999 0.6717 0.2415; 0.1951 0.9023 0.2562; 0.0049 0.5044 0.4629; 0.0016 0.6957 0.7637; 0.1948 0.9086 0.7538; 0.3356 0.1682 0.2543; 0.4999 0.4095 0.2550; 0.4775 0.2607 0.5145; 0.3420 0.5030 0.0078; 0.4985 0.7491 0.0048; 0.5026 0.9137 0.2547; 0.4971 0.7409 0.5044; 0.4929 0.9067 0.7577; 0.8319 0.2491 0.9941; 0.6669 0.1645 0.2181; 0.6647 0.9675 0.5153; 0.8564 0.2720 0.5143; 0.6638 0.1627 0.7462; 0.8034 0.4164 0.7707; 0.6573 0.5024 0.0075; 0.8016 0.8998 0.2537; 0.6676 0.4955 0.5001; 0.8346 0.7377 0.5019; 0.6620 0.6616 0.7531; 0.8073 0.9033 0.7556", "Mg": "0.1725 0.4220 0.2395; 0.0017 0.5027 0.9955; 0.1703 0.7509 0.0040; 0.1656 0.7515 0.5023; 0.3336 0.0003 0.0067; 0.4974 0.2511 0.9934; 0.3373 0.0002 0.4994; 0.3340 0.1599 0.7538; 0.4997 0.4161 0.7524; 0.3387 0.6637 0.2556; 0.3296 0.5018 0.5024; 0.3349 0.6614 0.7544; 0.6639 0.9969 0.9915; 0.8291 0.4223 0.2383; 0.8296 0.7482 0.0035; 0.6603 0.6615 0.2551", "Se": "0.9982 0.0007 0.1863; 0.9978 0.0064 0.6822; 0.0022 0.4998 0.6895; 0.6702 0.1619 0.4418", "O": "0.1745 0.2566 0.1922; 0.0064 0.1819 0.4390; 0.1733 0.4192 0.4273; 0.1821 0.2548 0.6915; 0.0033 0.1774 0.9374; 0.1746 0.4167 0.9555; 0.0015 0.5018 0.1873; 0.1763 0.7419 0.1908; 0.0034 0.6734 0.4305; 0.1759 0.9140 0.4403; 0.1759 0.7486 0.6922; 0.0008 0.6740 0.9505; 0.1762 0.9135 0.9398; 0.3434 0.0018 0.1948; 0.4960 0.2504 0.1807; 0.3278 0.1668 0.4438; 0.4943 0.4204 0.4449; 0.3446 0.0001 0.6874; 0.4945 0.2508 0.7034; 0.3335 0.1627 0.9414; 0.4997 0.4168 0.9393; 0.3411 0.5017 0.1947; 0.5001 0.7481 0.1945; 0.3290 0.6650 0.4439; 0.4957 0.9046 0.4432; 0.3430 0.5003 0.6908; 0.4978 0.7448 0.6940; 0.3335 0.6660 0.9427; 0.4951 0.9138 0.9448; 0.6571 0.9947 0.1779; 0.8303 0.2595 0.1804; 0.8335 0.4243 0.4270; 0.6525 0.9939 0.7013; 0.8241 0.2584 0.7009; 0.6646 0.1649 0.9404; 0.8270 0.4210 0.9551; 0.6589 0.4997 0.1944; 0.8231 0.7385 0.1900; 0.6641 0.6618 0.4433; 0.8276 0.9006 0.4386; 0.6562 0.4995 0.6895; 0.8248 0.7445 0.6919; 0.6639 0.6661 0.9429; 0.8263 0.9102 0.9397"}}, "run_times": ["one phase's search with PET-MAD, and its r²SCAN+rVV10 relaxations in our DFT code, 6 runs (96 atoms): 598 to 4,341 s each on 8 vCPUs (AMD EPYC, AMD EPYC 9755, Intel Xeon).", "one route's r²SCAN+rVV10 relaxations and elastic bands in our DFT code, with starts and steps from PET-MAD (96 atoms): 1,671 s on 8 vCPUs (AMD EPYC 9755).", "r²SCAN+rVV10 single points in our DFT code, with a search for lower electronic states and Bader charges (96 atoms): 650 s on 8 vCPUs (AMD EPYC 9755).", "the phases, bands and saddle relaxed again in r²SCAN, in our DFT code, with steps from PET-MAD (96 atoms): 598 s on 8 vCPUs (AMD EPYC 9755).", "r²SCAN single points in our DFT code, with a search for lower electronic states (96 atoms): 170 s on 8 vCPUs (AMD EPYC 9755).", "the phases, bands and saddle relaxed again in PBEsol, in our DFT code, with steps from PET-MAD (96 atoms): 431 s on 8 vCPUs (AMD EPYC 9755).", "PBEsol single points in our DFT code, with a search for lower electronic states (96 atoms): 251 s on 8 vCPUs (AMD EPYC 9755).", "the phases, bands and saddle relaxed again in LDA, in our DFT code, with steps from PET-MAD (96 atoms): 587 s on 8 vCPUs (AMD EPYC 9755).", "LDA single points in our DFT code, with a search for lower electronic states (96 atoms): 257 s on 8 vCPUs (AMD EPYC 9755).", "HSE06 single points in our DFT code, with a search for lower electronic states (96 atoms): 64 s on one H100."]}